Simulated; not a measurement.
{"formula": "Sc2RuAu", "space_group": "P4/mmm", "property": "relaxed structure and formation energy", "method": {"name": "r²SCAN", "program": "our DFT code", "known_error": "On alloys and other crystals with few anions or none in our tests, it missed measured formation enthalpies by 0.05 eV per atom and volumes by 1.5% on average. Its competing phases and elements may have used any of our builds. Put on one zero, their energies agreed within 0.13 meV per atom in nine of ten, but about one magnetic run in fifty ended in another state."}, "notes": ["A learned potential took the relaxation's first steps, and DFT finished it. No distortion of lower symmetry was looked for, except any that an order of spins or orbitals brings, so the crystal may be unstable against one.", "The values with spin–orbit coupling rest on a further run, with no atom moved. All the others leave it out. In our tests on six compounds, our DFT code and VASP differed by 0.01 eV per atom on average in the coupling's effect on the formation energy.", "The hull is built from a list of measured and predicted phases of these elements, in the same method. Most of those were relaxed by a learned potential and then loosely by DFT, which in a few left the potential's cell as it was.", "In our tests the cohesive energies of 22 transition metals missed by 0.4 eV per atom on average, and a compound carries its elements' errors in proportion.", "The states at the Fermi level are averaged over about 0.1 eV.", "The formation energy is relative to hcp Sc (ferromagnetic in r²SCAN, unlike the real metal; the moments lower that metal by about 40 meV per Sc atom), hcp Ru and fcc Au."], "structure": {"cell": {"a": 4.59, "c": 3.357}, "sites": [["Sc", "2e", 0, 0.5, 0.5], ["Ru", "1a", 0, 0, 0], ["Au", "1c", 0.5, 0.5, 0]], "relaxed_in": "r²SCAN", "before_relaxation": {"source": "a calculated one from the Alexandria database", "space_group": "P4/mmm", "cell": {"a": 4.617, "c": 3.374}, "sites": [["Sc", "2e", 0, 0.5, 0.5], ["Ru", "1a", 0, 0, 0], ["Au", "1c", 0.5, 0.5, 0]]}}, "values": {"formation_energy_eV_per_atom": -0.726, "energy_above_hull_meV_per_atom": 71, "cohesive_energy_eV_per_atom": 5.17, "band_gap_eV": 0.0, "states_at_fermi_level_per_eV_per_atom": 0.52, "unenhanced_sommerfeld_coefficient_mJ_per_K2_per_mol_of_atoms": 1.21, "density_g_per_cm3": 9.11, "volume_Å3_per_atom": 17.68, "magnetic_order": "none", "formation_energy_with_spin_orbit_eV_per_atom": -0.747, "band_gap_with_spin_orbit_eV": 0.0, "states_at_fermi_level_with_spin_orbit_per_eV_per_atom": 0.53, "dimensions_of_bonding": 3, "is_polar": false, "nearest_neighbours_Å": {"Sc–Au": 2.84, "Sc–Ru": 2.84}, "neighbours": {"Sc": "4 Ru at 2.84 Å, 4 Au at 2.84 Å and 6 Sc (4 at 3.25 and 2 at 3.36 Å)", "Ru": "8 Sc at 2.84 Å and 4 Au at 3.25 Å", "Au": "8 Sc at 2.84 Å and 4 Ru at 3.25 Å"}, "shortest_distances_of_other_pairs_Å": {"Ru–Ru": 3.36, "Au–Au": 3.36}, "lowest_mixture_of_other_formulas": [{"formula": "Sc3Ru2Au", "space_group": "P4/mmm", "share_of_atoms": 0.75, "formation_energy_eV_per_atom": -0.749, "structure_is_from": "OQMD"}, {"formula": "ScAu", "space_group": "Cmcm", "share_of_atoms": 0.25, "formation_energy_eV_per_atom": -0.86, "structure_is_by_analogy": true}], "energy_above_that_mixture_meV_per_atom": 51}, "notes_on_the_results": {"notes": ["The crystal lies 71 meV per atom above another structure of this formula, one from Alexandria in space group P4/mmm too but with its atoms arranged differently. That structure has a formation energy of −0.797 eV per atom and 17.8 Å³ per atom, and is listed with 4 atoms in its primitive cell. On its own mesh of k-points, that structure's gap is zero in r²SCAN.", "The ScAu in the mixture lies 5 meV per atom below a measured form, which is in space group Pm-3m (COD 1510291).", "No lower state came from starting with parallel or opposed spins."]}, "run_times": {"relaxation_and_ground_state": ["The learned potential PET-MAD, first guess at the structure, which DFT may not use (4 atoms): 11 s on 4 vCPUs (AMD EPYC).", "Our DFT code, r²SCAN single point, 9 runs: from 6 s (4 atoms, 432 k-points, light settings) to 21 s (8 atoms, 216 k-points, spin-polarised, light settings) on 4 vCPUs (Intel Xeon), summing to 2.0 min.", "Our DFT code, r²SCAN relaxation (4 atoms, 504 k-points, 4 steps): 11 s on 4 vCPUs (Intel Xeon).", "Our DFT code, r²SCAN relaxation (4 atoms, 2,800 k-points, 4 steps): 14 s on 16 vCPUs (Intel Xeon).", "Our DFT code, r²SCAN single point with band energies (4 atoms, 576 k-points, bands at 282 k-points): 21 s on 4 vCPUs (Intel Xeon).", "Our DFT code, r²SCAN single point with density of states (4 atoms, 2,000 k-points): 17 s on 4 vCPUs (Intel Xeon).", "Our DFT code, r²SCAN+SOC single point with density of states (4 atoms, 2,000 k-points): 13 s on 16 vCPUs (Intel Xeon).", "Together these used 19 vCPU-minutes."]}}